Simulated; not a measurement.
{"formula": "Fe5Co3", "space_group": "Pmmm", "property": "orbital make-up of the electronic states", "method": {"name": "r²SCAN, with Löwdin's projections of the states", "program": "our DFT code", "known_error": "In our tests on 61 crystals, our DFT code and VASP agreed within 0.05 eV on a centre and 1 point on a share nine times in ten, but another choice of orbitals often changes a share by 10 to 60% of itself, and typically moves a centre by 0.1 eV, or by 0.3 for an early metal's d and 0.7 for a metal's p."}, "notes": ["Our DFT code projects the states on free atoms' orbitals, made orthogonal by Löwdin's method, and our own script averages over energy, so counts and shares are approximate.", "A shell's centre is the mean energy of the middle 80% of its filled states, over all its element's atoms, and its marks are the means around their 10% and 90% points. Its count includes its share of the bonds, so a formally empty shell has one too.", "Energies are from the Fermi level, and states are counted down to −12 eV. A shell may have gaps between its marks, so its centre is a mean and needn't be a level. Weight in a distant band can pull a mark far out, and the centre too.", "Densities of states are of both spins, and are converged to about 5%, except beside narrow peaks and in dips. Those at the Fermi level are averaged over about 0.1 eV, so beside a steep edge they take in its tail.", "The rest of the states lies in shells that aren't named, such as most elements' outer s, or in no orbital, as between the atoms. Most metals' empty p shells aren't projected on, so their neighbours' counts and shares take in part of that weight.", "The remaining notes are on the crystal's structure and ground state.", "r²SCAN can give a metal moments that are too large, or that the real one lacks, and can choose the wrong order."], "structure": {"cell": {"a": 2.83, "b": 4.016, "c": 8.039}, "sites": [["Fe", "1a", 0, 0, 0], ["Fe", "1c", 0, 0, 0.5], ["Fe", "1f", 0.5, 0.5, 0], ["Fe", "2r", 0, 0.5, 0.2511], ["Co", "1h", 0.5, 0.5, 0.5], ["Co", "2s", 0.5, 0, 0.2514]], "relaxed_in": "r²SCAN", "starting_structure": "a calculated one from the Alexandria database"}, "values": {"filled_shells": {"Fe 3d": {"electrons_per_atom": 6.7, "centre_eV": -2.9, "lower_mark_eV": -5.0, "upper_mark_eV": -1.1}, "Co 3d": {"electrons_per_atom": 7.8, "centre_eV": -2.71, "lower_mark_eV": -4.8, "upper_mark_eV": -1.3}}, "states_at_the_fermi_level_per_eV_per_atom": 0.29, "mean_states_per_eV_per_atom_in_ranges_from_the_fermi_level": {"−1.5 to 0 eV": 0.89, "−0.3 to 0 eV": 0.35, "0 to 0.3 eV": 0.23, "0 to 1.5 eV": 0.73}, "shares_at_the_fermi_level_percent": {"Fe 3d": 52, "Co 3d": 21, "the rest": 28}, "states_at_the_fermi_level_per_eV_per_atom_of_its_element": {"Fe 3d": 0.24, "Co 3d": 0.16}}, "ground_state": {"method": "r²SCAN", "program": "our DFT code", "energy_above_hull_meV_per_atom": 0, "magnetic_order": "ferromagnetic"}, "notes_on_the_results": {"notes": ["Within 1.5 eV of the Fermi level the density of states, per eV and atom and averaged over about 0.1 eV, is highest (2.02) at the lower end of that range. Within 1.5 eV of the Fermi level it is lowest (0.22) at +0.15 eV."]}, "run_times": {"this_property": ["Our DFT code, r²SCAN single point with density of states (8 atoms, 585 k-points, 2,944-point k-mesh for the density of states, spin-polarised): 50 s on 16 vCPUs (AMD EPYC)."]}}